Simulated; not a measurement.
{"formula": "Sr2CaPt2", "space_group": "Immm", "property": "plasma frequency and Fermi velocity", "method": {"name": "r²SCAN", "program": "The DFT code and BoltzTraP2 26.3.1", "known_error": "In our tests on 28 metals, its plasma frequencies missed the measured ones by 13% in the median and were mostly too high, most of all in the magnets Fe and FeSn, at 1.7 and 2.6 times the measured."}, "notes": ["BoltzTraP2 interpolated the bands from 1718 irreducible k-points. The sums over the Fermi surface are at 300 K, without spin–orbit coupling. The plasma frequency is Drude's, unscreened. All electrons are taken to have one mean free path λ, which isn't calculated. Correlations that make electrons heavier are left out."], "values": {"plasma_frequency_eV": 3.3, "rms_fermi_velocity_1e5_m_per_s": 5.75, "resistivity_times_mean_free_path_1e-16_ohm_m2": 26.9, "lowest_plasma_frequency_eV": 2.74, "highest_plasma_frequency_eV": 4.09, "resistivity_times_mean_free_path_along_best_axis_1e-16_ohm_m2": 17.7, "resistivity_times_mean_free_path_along_worst_axis_1e-16_ohm_m2": 39.0}, "structure": {"cell": {"a": 4.364, "b": 6.715, "c": 9.483}, "sites": [["Sr", "4i", 0, 0, 0.3021], ["Ca", "2b", 0, 0.5, 0.5], ["Pt", "4g", 0, 0.2964, 0]], "relaxed_in": "r²SCAN", "starting_structure": "a calculated one from the Alexandria database"}, "ground_state": {"method": "r²SCAN", "program": "dft", "energy_above_hull_meV_per_atom": 53, "magnetic_order": "none"}, "notes_on_the_results": {"notes": ["The plasma frequency is 4.09 eV along b, 2.90 along a and 2.74 along c, with a root mean square of 3.30. On their own k-mesh, these sums have 0.35 states per eV and atom at the Fermi level.", "The resistivity times λ is 17.7 × 10⁻¹⁶ Ω m² along b, 34.1 along a and 39.0 along c, with a harmonic mean of 26.9."]}, "run_times": {"this_property": ["r²SCAN single point with band energies, 2 runs (5 atoms, 360 k-points): 17 s (bands at 102 k-points) and 20 s (bands at 244 k-points) on 4 vCPUs.", "r²SCAN single point with band energies, 5 runs (5 atoms, 360 k-points): from 9 s (bands at 320 k-points) to 19 s (bands at 1,718 k-points) on 16 vCPUs (Intel Xeon), summing to 67 s.", "BoltzTraP2, band interpolation and Boltzmann transport, 4 runs (5 atoms, 4 bands): from 6 s (677 irreducible k-points) to 15 s (1,718 irreducible k-points) on 4 vCPUs, summing to 35 s.", "Together these used 23 vCPU-minutes."]}}